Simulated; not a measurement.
{"formula": "LaS", "space_group": "Fm-3m", "property": "relaxed structure and ground state", "method": {"name": "rev-vdW-DF2", "program": "VASP 6.6.1", "in_general": "The crystal is relaxed with density functional theory in VASP, a plane-wave PAW code, using rev-vdW-DF2, a nonlocal van der Waals functional, with spin. DFT starts from a learned potential's guess (PET-MAD or PET-OMat) where that lies near the starting structure, and from the starting structure too where the guess goes far. A few collinear magnetic orders are tried wherever a moment survives, and the relaxation keeps the starting symmetry unless such an order lowers it. All this is at 0 K, for perfectly ordered crystals, without zero-point energy, spin–orbit coupling or a Hubbard U. VASP gives the energies, forces and stresses, and our own optimiser moves the atoms and the cell, with the stress corrected for the finite cutoff."}, "values": {"volume_Å3_per_atom": 25.02, "density_g_per_cm3": 5.67, "formation_energy_eV_per_atom": -2.28, "band_gap_eV": 0.0, "magnetic_order": "none"}, "structure": {"cell": {"a": 5.85}, "sites": [["La", "4a", 0, 0, 0], ["S", "4b", 0.5, 0.5, 0.5]], "relaxed_in": "rev-vdW-DF2", "starting_structure": "a measured one from the Crystallography Open Database", "before_relaxation": {"space_group": "Fm-3m", "cell": {"a": 5.854}, "sites": [["La", "4a", 0, 0, 0], ["S", "4b", 0.5, 0.5, 0.5]]}}, "measured": ["Measured at an unlisted temperature: a = 5.854 Å (High Temperature Science 2, 398, 1970; COD 1539531). The relaxed volume is 0.2% smaller."], "notes_on_the_results": {"notes": ["Relaxed LaS: space group Fm-3m, 2 atoms in the primitive cell, 25.02 Å³ per atom, 5.67 g/cm³", "Neighbours: La has 6 S at 2.92 Å [LaS₆ octahedron]. S has 6 La at 2.92 Å.", "Formation energy: −2.280 eV per atom, from double hcp La (space group P6_3/mmc) and orthorhombic S₈ (space group Fddd).", "Magnetism: no moments. No lower state came from starting with parallel spins. The first, coarse run had moments, which died in the relaxation.", "Band gap (rev-vdW-DF2): none, so it is a metal. The density of states at the Fermi level, averaged over about 0.1 eV, is 0.62 per eV per atom."]}, "run_times": {"this_calculation": ["VASP, rev-vdW-DF2 single point, 3 runs (2 atoms, light settings): from 12 s (5×5×5 k-mesh, spin-polarised) to 16 s (9×9×9 k-mesh, spin-polarised) on 16 vCPUs (AMD EPYC), summing to 40 s.", "The learned potential PET-OMat, finite-difference Hessian to precondition DFT's relaxation, 2 runs (2 atoms): 8 to 10 s each on 4 vCPUs (AMD EPYC).", "VASP, rev-vdW-DF2 relaxation, 2 runs (2 atoms, 3 steps): 49 s (13×13×13 k-mesh) and 69 s (1,024 k-points, spin-polarised) on 16 vCPUs (AMD EPYC).", "VASP, rev-vdW-DF2 single point with band energies (2 atoms, 1,024 k-points, bands at 96 k-points): 25 s on 16 vCPUs (AMD EPYC).", "Together these used 50 vCPU-minutes."]}}